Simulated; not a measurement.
{"formula": "BaY2MgO5", "space_group": "Immm", "property": "orbital make-up of the electronic states", "method": {"name": "r²SCAN, with Löwdin's projections of the states", "program": "our DFT code", "known_error": "In our tests on 61 crystals, our DFT code and VASP agreed within 0.05 eV on a centre and 1 point on a share nine times in ten, but another choice of orbitals often changes a share by 10 to 60% of itself, and typically moves a centre by 0.1 eV, or by 0.3 for an early metal's d and 0.7 for a metal's p."}, "notes": ["Our DFT code projects the states on free atoms' orbitals, made orthogonal by Löwdin's method, and our own script averages over energy, so counts and shares are approximate.", "A shell's centre is the mean energy of the middle 80% of its filled states, over all its element's atoms, and its marks are the means around their 10% and 90% points. Its count includes its share of the bonds, so a formally empty shell has one too.", "What a shell has below the lowest energy that is counted, as in the 2s bands of N, O and F, is left out, so its count can be short.", "Energies are from the valence-band top, and states are counted down to −12 eV, or −17 for Ba 5p. A shell may have gaps between its marks, so its centre is a mean and needn't be a level. Weight in a distant band can pull a mark far out, and the centre too.", "The shares of the highest filled and the lowest empty state are means over any states that are degenerate with them. Those within 0.3 eV can differ, since a flatter band nearby can outweigh that state.", "The rest of the states lies in shells that aren't named, such as most elements' outer s, or in no orbital, as between the atoms. Most metals' empty p shells aren't projected on, so their neighbours' counts and shares take in part of that weight.", "The empty d shell of Ba is projected on for the shares, and not for the counts.", "The d shells of Ba and Y are wide enough to take in part of the neighbours' states, so their weight in the filled states can be too high.", "These states are calculated without spin–orbit coupling, which would split Ba 5p.", "The remaining notes are on the crystal's structure and ground state.", "The gap in r²SCAN is typically 20 to 30% too narrow, by our tests."], "structure": {"cell": {"a": 3.769, "b": 5.78, "c": 11.361}, "sites": [["Ba", "2a", 0, 0, 0], ["Y", "4j", 0.5, 0, 0.2953], ["Mg", "2c", 0.5, 0.5, 0], ["O", "2d", 0.5, 0, 0.5], ["O", "8l", 0, 0.2398, 0.3514]], "relaxed_in": "r²SCAN", "starting_structure": "a calculated one, made by putting other elements into a structure from the Materials Project or the Crystallography Open Database and relaxing it with the learned potential PET-OMat"}, "values": {"filled_shells": {"Ba 5p": {"electrons_per_atom": 5.9, "centre_eV": -11.02, "lower_mark_eV": -11.3, "upper_mark_eV": -10.3}, "Y 4d": {"electrons_per_atom": 1.3, "centre_eV": -2.09, "lower_mark_eV": -3.3, "upper_mark_eV": -0.9}, "O 2p": {"electrons_per_atom": 5.2, "centre_eV": -1.49, "lower_mark_eV": -2.9, "upper_mark_eV": -0.4}}, "shares_within_0.3_eV_of_the_valence_band_top_percent": {"O 2p": 94, "Y 4d": 2, "Ba 5d": 1, "the rest": 3}, "shares_within_0.3_eV_of_the_conduction_band_bottom_percent": {"Ba 5d": 58, "Y 4d": 32, "O 2p": 7, "the rest": 4}, "shares_of_the_highest_filled_state_percent": {"O 2p": 96, "Y 4d": 1, "the rest": 3}, "shares_of_the_lowest_empty_state_percent": {"Ba 5d": 62, "Y 4d": 29, "O 2p": 4, "the rest": 4}}, "ground_state": {"method": "r²SCAN", "program": "our DFT code", "energy_above_hull_meV_per_atom": 21, "magnetic_order": "none"}, "notes_on_the_results": {"notes": ["The highest energy at which Ba 5p holds most of the states is −10.58 eV, and the next band begins 6.55 eV above that."]}, "run_times": {"this_property": ["Our DFT code, r²SCAN single point with density of states, 2 runs (9 atoms, 7×7×7 k-mesh, 16×16×16 k-mesh for the density of states): 16 to 21 s each on 16 vCPUs (AMD EPYC).", "Of these, the runs added for the analysis of the shells (methods run: r²SCAN) used 5.6 vCPU-minutes.", "Of these, the runs added for the analysis of the band edges (methods run: r²SCAN) used 4.3 vCPU-minutes.", "A calculation may also rest on runs that weren't added for it."]}}